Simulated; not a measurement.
{"material": "amorphous Be₀.₈Al₀.₂O₁.₁ on 4H-SiC", "family": "amorphous insulators on GaN and silicon carbide", "design": {"channel": "4H-SiC", "host": "Be", "guest": "Al", "share": 0.2, "nitrogen": 0}, "what": "one periodic stack of amorphous Be₀.₈Al₀.₂O₁.₁ and 4H-SiC(0001), with two interfaces", "formula": "Al12Be48C120H24O78Si120", "method": "Quenched from the melt with the learned potential PET-MAD, and partly relaxed in r²SCAN with the channel's inner planes held. The barriers use this stack's line-up, HSE06 edges for the channel, and dielectric-dependent PBE0 edges for the vibrating glass. The channel is two mirrored halves, whose backs are capped with hydrogen and face each other across a gap.", "check_against_measurements": {"summary": "Barriers for holes were compared with 18 photoemission values from three groups, mostly of simple oxides on GaN. A change of insulator within one group's values was 0.63 eV off, against 1.03 eV for predicting no change, but among the metal oxides alone it was hardly better than predicting no change. Barriers for electrons failed the same check (1.6 eV off, no better than no change), and oxynitrides, the interface's own dipole and the other properties are unchecked.", "properties": {"barrier for holes": {"bar": "missed, with an error in a change of 0.63 eV, where 0.5 was allowed and predicting no change gives 1.03", "least_change_taken_as_resolved": "0.65 eV"}}, "failed": {"barrier for electrons": "an error in a change of 1.63 eV, against a bar of 0.50 and 1.60 for predicting no change"}}, "known_limit": "Against 12 measured cases on GaN and SiC, ten of this method's conduction edges were within about 0.8 eV, as often high as low. MgO's was about 3 eV too low, and that of an oxide of Al and Ti 1.5 eV too high. So a change in the barrier for electrons between insulators was no better than predicting none.", "caveats": ["By our own rule, a cell is partly crystallised if its cations' strongest Bragg peak is over half a perfect crystal's. Glassy ones have 0.15 to 0.4 of it, and some lie between.", "The hybrid's gaps of these glasses can miss those of real films by about 2 eV either way. Silica's is 9.9 eV against a measured 8.9 (Afanas'ev and Stesmans, 2000), and MgO's barriers on GaN are 2.3 eV for holes and 0.1 for electrons, against a measured 1.2 and 2.8 (Supardan and colleagues, 2019)."], "quench_ps": 13.8, "partly_crystallised": false, "strongest_bragg_peak_of_the_cations": 0.171, "barriers_ev": {"electrons": 1.821, "holes": 3.042}, "r2scan_gap_at_one_k_point_ev": 2.622, "largest_force_left_ev_angstrom": 0.088, "structure_from_learned_potential": {"lattice_angstrom": [[9.228, 5.328, 0.0], [-9.228, 5.328, 0.0], [0.0, 0.0, 43.892]], "sites_fractional": [["Si", 0.9965, 0.4996, 0.6241], ["Si", 0.173, 0.8374, 0.6259], ["Si", 0.0017, 0.012, 0.6274], ["Si", 0.1687, 0.3421, 0.6236], ["Si", 0.3361, 0.6721, 0.6229], ["Si", 0.3355, 0.1735, 0.6244], ["Si", 0.5079, 0.5038, 0.6241], ["Si", 0.6698, 0.828, 0.6262], ["Si", 0.503, 0.9999, 0.6235], ["Si", 0.667, 0.3362, 0.6219], ["Si", 0.8365, 0.6655, 0.6251], ["Si", 0.8328, 0.1662, 0.6252], ["C", 0.1662, 0.6681, 0.6101], ["C", 0.3364, 0.0043, 0.6107], ["C", 0.1684, 0.1725, 0.6107], ["C", 0.3386, 0.5048, 0.6107], ["C", 0.5044, 0.8344, 0.6099], ["C", 0.5005, 0.3355, 0.6088], ["C", 0.6719, 0.667, 0.6094], ["C", 0.8325, 0.0001, 0.6112], ["C", 0.6683, 0.168, 0.6102], ["C", 0.8341, 0.5018, 0.6086], ["C", 0.0039, 0.8397, 0.6137], ["C", 0.9985, 0.333, 0.6099], ["Si", 0.1662, 0.6671, 0.5671], ["Si", 0.3337, 0.0006, 0.5673], ["Si", 0.1665, 0.1675, 0.5674], ["Si", 0.3344, 0.5007, 0.5671], ["Si", 0.5012, 0.8334, 0.567], ["Si", 0.4999, 0.3339, 0.5665], ["Si", 0.6677, 0.6666, 0.567], ["Si", 0.8331, 0.9997, 0.5678], ["Si", 0.6671, 0.1666, 0.5669], ["Si", 0.8334, 0.5007, 0.5664], ["Si", 0.0005, 0.8347, 0.5684], ["Si", 0.9992, 0.3327, 0.567], ["C", 0.1667, 0.5, 0.5528], ["C", 0.3333, 0.8333, 0.5528], ["C", 0.1667, 1.0, 0.5528], ["C", 0.3333, 0.3333, 0.5528], ["C", 0.5, 0.6667, 0.5528], ["C", 0.5, 0.1667, 0.5528], ["C", 0.6667, 0.5, 0.5528], ["C", 0.8333, 0.8333, 0.5528], ["C", 0.6667, 1.0, 0.5528], ["C", 0.8333, 0.3333, 0.5528], ["C", 0.0, 0.6667, 0.5528], ["C", 0.0, 0.1667, 0.5528], ["Si", 0.1667, 0.5, 0.5096], ["Si", 0.3333, 0.8333, 0.5096], ["Si", 0.1667, 1.0, 0.5096], ["Si", 0.3333, 0.3333, 0.5096], ["Si", 0.5, 0.6667, 0.5096], ["Si", 0.5, 0.1667, 0.5096], ["Si", 0.6667, 0.5, 0.5096], ["Si", 0.8333, 0.8333, 0.5096], ["Si", 0.6667, 1.0, 0.5096], ["Si", 0.8333, 0.3333, 0.5096], ["Si", 0.0, 0.6667, 0.5096], ["Si", 0.0, 0.1667, 0.5096], ["C", 0.1667, 0.6667, 0.4953], ["C", 0.3333, 0.0, 0.4953], ["C", 0.1667, 0.1667, 0.4953], ["C", 0.3333, 0.5, 0.4953], ["C", 0.5, 0.8333, 0.4953], ["C", 0.5, 0.3333, 0.4953], ["C", 0.6667, 0.6667, 0.4953], ["C", 0.8333, 0.0, 0.4953], ["C", 0.6667, 0.1667, 0.4953], ["C", 0.8333, 0.5, 0.4953], ["C", 0.0, 0.8333, 0.4953], ["C", 0.0, 0.3333, 0.4953], ["Si", 0.1667, 0.6667, 0.4522], ["Si", 0.3333, 0.0, 0.4522], ["Si", 0.1667, 0.1667, 0.4522], ["Si", 0.3333, 0.5, 0.4522], ["Si", 0.5, 0.8333, 0.4522], ["Si", 0.5, 0.3333, 0.4522], ["Si", 0.6667, 0.6667, 0.4522], ["Si", 0.8333, 0.0, 0.4522], ["Si", 0.6667, 0.1667, 0.4522], ["Si", 0.8333, 0.5, 0.4522], ["Si", 0.0, 0.8333, 0.4522], ["Si", 0.0, 0.3333, 0.4522], ["C", 1.0, 0.5, 0.438], ["C", 0.1667, 0.8333, 0.438], ["C", 0.0, 0.0, 0.438], ["C", 0.1667, 0.3333, 0.438], ["C", 0.3333, 0.6667, 0.438], ["C", 0.3333, 0.1667, 0.438], ["C", 0.5, 0.5, 0.438], ["C", 0.6667, 0.8333, 0.438], ["C", 0.5, 1.0, 0.438], ["C", 0.6667, 0.3333, 0.438], ["C", 0.8333, 0.6667, 0.438], ["C", 0.8333, 0.1667, 0.438], ["Si", 1.0, 0.5, 0.3949], ["Si", 0.1667, 0.8333, 0.3949], ["Si", 0.0, 0.0, 0.3949], ["Si", 0.1667, 0.3333, 0.3949], ["Si", 0.3333, 0.6667, 0.3949], ["Si", 0.3333, 0.1667, 0.3949], ["Si", 0.5, 0.5, 0.3949], ["Si", 0.6667, 0.8333, 0.3949], ["Si", 0.5, 1.0, 0.3949], ["Si", 0.6667, 0.3333, 0.3949], ["Si", 0.8333, 0.6667, 0.3949], ["Si", 0.8333, 0.1667, 0.3949], ["C", 0.1667, 0.6667, 0.3805], ["C", 0.3333, 0.0, 0.3805], ["C", 0.1667, 0.1667, 0.3805], ["C", 0.3333, 0.5, 0.3805], ["C", 0.5, 0.8333, 0.3805], ["C", 0.5, 0.3333, 0.3805], ["C", 0.6667, 0.6667, 0.3805], ["C", 0.8333, 0.0, 0.3805], ["C", 0.6667, 0.1667, 0.3805], ["C", 0.8333, 0.5, 0.3805], ["C", 0.0, 0.8333, 0.3805], ["C", 0.0, 0.3333, 0.3805], ["H", 0.1667, 0.6667, 0.3561], ["H", 0.3333, 0.0, 0.3561], ["H", 0.1667, 0.1667, 0.3561], ["H", 0.3333, 0.5, 0.3561], ["H", 0.5, 0.8333, 0.3561], ["H", 0.5, 0.3333, 0.3561], ["H", 0.6667, 0.6667, 0.3561], ["H", 0.8333, 0.0, 0.3561], ["H", 0.6667, 0.1667, 0.3561], ["H", 0.8333, 0.5, 0.3561], ["H", 0.0, 0.8333, 0.3561], ["H", 0.0, 0.3333, 0.3561], ["Si", 0.9982, 0.4986, 0.0002], ["Si", 0.1586, 0.8263, 0.002], ["Si", 0.0048, 0.9993, 0.9986], ["Si", 0.169, 0.3374, 0.9992], ["Si", 0.336, 0.6694, 0.0004], ["Si", 0.3336, 0.1677, 0.0016], ["Si", 0.4993, 0.5022, 0.0004], ["Si", 0.6656, 0.837, 0.0002], ["Si", 0.4949, 0.0012, 0.9994], ["Si", 0.6617, 0.3342, 0.9991], ["Si", 0.8286, 0.6679, 0.0016], ["Si", 0.8316, 0.1699, 0.9991], ["C", 0.1672, 0.6654, 0.0149], ["C", 0.3273, 0.9977, 0.0146], ["C", 0.1662, 0.1683, 0.0133], ["C", 0.3341, 0.502, 0.0146], ["C", 0.4996, 0.8372, 0.0143], ["C", 0.4974, 0.3352, 0.0149], ["C", 0.663, 0.6676, 0.0148], ["C", 0.837, 0.0026, 0.0126], ["C", 0.6634, 0.1676, 0.0136], ["C", 0.8305, 0.5, 0.0137], ["C", 0.9963, 0.8326, 0.0154], ["C", 0.0005, 0.3335, 0.0139], ["Si", 0.1671, 0.6664, 0.0577], ["Si", 0.3324, 0.9995, 0.0576], ["Si", 0.166, 0.1669, 0.0571], ["Si", 0.3335, 0.5003, 0.0575], ["Si", 0.4998, 0.8342, 0.0573], ["Si", 0.4998, 0.3339, 0.0577], ["Si", 0.6656, 0.6665, 0.0577], ["Si", 0.8344, 0.0007, 0.0566], ["Si", 0.6662, 0.1669, 0.0569], ["Si", 0.8326, 0.4996, 0.0571], ["Si", 0.9993, 0.8335, 0.0579], ["Si", 0.0002, 0.3332, 0.057], ["C", 0.1667, 0.5, 0.0716], ["C", 0.3333, 0.8333, 0.0716], ["C", 0.1667, 1.0, 0.0716], ["C", 0.3333, 0.3333, 0.0716], ["C", 0.5, 0.6667, 0.0716], ["C", 0.5, 0.1667, 0.0716], ["C", 0.6667, 0.5, 0.0716], ["C", 0.8333, 0.8333, 0.0716], ["C", 0.6667, 1.0, 0.0716], ["C", 0.8333, 0.3333, 0.0716], ["C", 0.0, 0.6667, 0.0716], ["C", 0.0, 0.1667, 0.0716], ["Si", 0.1667, 0.5, 0.1147], ["Si", 0.3333, 0.8333, 0.1147], ["Si", 0.1667, 1.0, 0.1147], ["Si", 0.3333, 0.3333, 0.1147], ["Si", 0.5, 0.6667, 0.1147], ["Si", 0.5, 0.1667, 0.1147], ["Si", 0.6667, 0.5, 0.1147], ["Si", 0.8333, 0.8333, 0.1147], ["Si", 0.6667, 1.0, 0.1147], ["Si", 0.8333, 0.3333, 0.1147], ["Si", 0.0, 0.6667, 0.1147], ["Si", 0.0, 0.1667, 0.1147], ["C", 0.1667, 0.6667, 0.1291], ["C", 0.3333, 0.0, 0.1291], ["C", 0.1667, 0.1667, 0.1291], ["C", 0.3333, 0.5, 0.1291], ["C", 0.5, 0.8333, 0.1291], ["C", 0.5, 0.3333, 0.1291], ["C", 0.6667, 0.6667, 0.1291], ["C", 0.8333, 0.0, 0.1291], ["C", 0.6667, 0.1667, 0.1291], ["C", 0.8333, 0.5, 0.1291], ["C", 0.0, 0.8333, 0.1291], ["C", 0.0, 0.3333, 0.1291], ["Si", 0.1667, 0.6667, 0.1721], ["Si", 0.3333, 0.0, 0.1721], ["Si", 0.1667, 0.1667, 0.1721], ["Si", 0.3333, 0.5, 0.1721], ["Si", 0.5, 0.8333, 0.1721], ["Si", 0.5, 0.3333, 0.1721], ["Si", 0.6667, 0.6667, 0.1721], ["Si", 0.8333, 0.0, 0.1721], ["Si", 0.6667, 0.1667, 0.1721], ["Si", 0.8333, 0.5, 0.1721], ["Si", 0.0, 0.8333, 0.1721], ["Si", 0.0, 0.3333, 0.1721], ["C", 1.0, 0.5, 0.1863], ["C", 0.1667, 0.8333, 0.1863], ["C", 0.0, 0.0, 0.1863], ["C", 0.1667, 0.3333, 0.1863], ["C", 0.3333, 0.6667, 0.1863], ["C", 0.3333, 0.1667, 0.1863], ["C", 0.5, 0.5, 0.1863], ["C", 0.6667, 0.8333, 0.1863], ["C", 0.5, 1.0, 0.1863], ["C", 0.6667, 0.3333, 0.1863], ["C", 0.8333, 0.6667, 0.1863], ["C", 0.8333, 0.1667, 0.1863], ["Si", 1.0, 0.5, 0.2295], ["Si", 0.1667, 0.8333, 0.2295], ["Si", 0.0, 0.0, 0.2295], ["Si", 0.1667, 0.3333, 0.2295], ["Si", 0.3333, 0.6667, 0.2295], ["Si", 0.3333, 0.1667, 0.2295], ["Si", 0.5, 0.5, 0.2295], ["Si", 0.6667, 0.8333, 0.2295], ["Si", 0.5, 1.0, 0.2295], ["Si", 0.6667, 0.3333, 0.2295], ["Si", 0.8333, 0.6667, 0.2295], ["Si", 0.8333, 0.1667, 0.2295], ["C", 0.1667, 0.6667, 0.2438], ["C", 0.3333, 0.0, 0.2438], ["C", 0.1667, 0.1667, 0.2438], ["C", 0.3333, 0.5, 0.2438], ["C", 0.5, 0.8333, 0.2438], ["C", 0.5, 0.3333, 0.2438], ["C", 0.6667, 0.6667, 0.2438], ["C", 0.8333, 0.0, 0.2438], ["C", 0.6667, 0.1667, 0.2438], ["C", 0.8333, 0.5, 0.2438], ["C", 0.0, 0.8333, 0.2438], ["C", 0.0, 0.3333, 0.2438], ["H", 0.1667, 0.6667, 0.2682], ["H", 0.3333, 0.0, 0.2682], ["H", 0.1667, 0.1667, 0.2682], ["H", 0.3333, 0.5, 0.2682], ["H", 0.5, 0.8333, 0.2682], ["H", 0.5, 0.3333, 0.2682], ["H", 0.6667, 0.6667, 0.2682], ["H", 0.8333, 0.0, 0.2682], ["H", 0.6667, 0.1667, 0.2682], ["H", 0.8333, 0.5, 0.2682], ["H", 0.0, 0.8333, 0.2682], ["H", 0.0, 0.3333, 0.2682], ["Be", 0.6474, 0.7405, 0.8752], ["O", 0.5313, 0.0176, 0.862], ["O", 0.1994, 0.3566, 0.9622], ["O", 0.2618, 0.5437, 0.7111], ["Be", 0.5123, 0.3434, 0.672], ["Be", 0.0504, 0.5317, 0.7887], ["O", 0.3406, 0.6564, 0.963], ["O", 0.7287, 0.2074, 0.8318], ["Al", 0.5159, 0.04, 0.8208], ["O", 0.8248, 0.6892, 0.9639], ["Al", 0.9051, 0.3987, 0.7309], ["O", 0.4747, 0.2765, 0.9111], ["Be", 0.9767, 0.0467, 0.8106], ["O", 0.0296, 0.3319, 0.9125], ["O", 0.4632, 0.6424, 0.8004], ["O", 0.036, 0.9842, 0.9611], ["Be", 0.1815, 0.8677, 0.6977], ["O", 0.7938, 0.6645, 0.7681], ["O", 0.8221, 0.4766, 0.7089], ["O", 0.8236, 0.1613, 0.6636], ["Be", 0.4915, 0.8643, 0.8758], ["Be", 0.2127, 0.8191, 0.7967], ["Al", 0.1872, 0.353, 0.8033], ["Be", 0.1674, 0.3227, 0.9242], ["Be", 0.8892, 0.2468, 0.7841], ["O", 0.0004, 0.3094, 0.7166], ["Be", 0.6679, 0.2007, 0.8672], ["O", 0.2936, 0.0391, 0.7108], ["O", 0.4716, 0.8369, 0.9117], ["O", 0.5251, 0.5704, 0.7461], ["O", 0.4998, 0.5093, 0.9611], ["O", 0.1807, 0.6763, 0.9185], ["O", 0.6476, 0.7212, 0.9113], ["O", 0.0175, 0.5513, 0.7551], ["O", 0.1815, 0.8212, 0.8663], ["Be", 0.2885, 0.177, 0.6972], ["O", 0.6603, 0.6298, 0.8462], ["O", 0.1092, 0.6607, 0.8113], ["Be", 0.6173, 0.3785, 0.894], ["O", 0.5299, 0.5015, 0.6618], ["Be", 0.6454, 0.1512, 0.7412], ["O", 0.6265, 0.1482, 0.7073], ["O", 0.9067, 0.8791, 0.8124], ["O", 0.7942, 0.2477, 0.7578], ["O", 0.1603, 0.3696, 0.6612], ["Be", 0.9512, 0.3245, 0.8782], ["Al", 0.4746, 0.5889, 0.8365], ["O", 0.6604, 0.8336, 0.9638], ["O", 0.8945, 0.6314, 0.8619], ["Be", 0.6641, 0.3176, 0.8251], ["Be", 0.3548, 0.8386, 0.6753], ["Be", 0.323, 0.9502, 0.7393], ["O", 0.5708, 0.9389, 0.7962], ["O", 0.6721, 0.7968, 0.6623], ["O", 0.7889, 0.0298, 0.9117], ["O", 0.3542, 0.2053, 0.6612], ["O", 0.2084, 0.8472, 0.6626], ["Be", 0.3347, 0.509, 0.95], ["O", 0.2916, 0.5172, 0.9156], ["Be", 0.734, 0.514, 0.782], ["Be", 0.7411, 0.5256, 0.8454], ["O", 0.2832, 0.1231, 0.8606], ["Be", 0.0722, 0.7175, 0.7447], ["O", 0.7207, 0.6492, 0.7111], ["O", 0.1808, 0.2294, 0.7084], ["O", 0.8603, 0.0979, 0.8004], ["Be", 0.1047, 0.6495, 0.95], ["O", 0.0326, 0.7598, 0.7139], ["Be", 0.8217, 0.465, 0.6731], ["Al", 0.5959, 0.4683, 0.7293], ["Al", 0.0249, 0.2077, 0.6838], ["O", 0.8237, 0.6402, 0.6628], ["Al", 0.1605, 0.8261, 0.9051], ["O", 0.1239, 0.7954, 0.9648], ["O", 0.3293, 0.6792, 0.6606], ["O", 0.4847, 0.3089, 0.7077], ["Be", 0.811, 0.7942, 0.8402], ["Be", 0.8409, 0.162, 0.8326], ["O", 0.7956, 0.8829, 0.8652], ["Be", 0.4957, 0.2939, 0.9455], ["Be", 0.2681, 0.9726, 0.8488], ["O", 0.7213, 0.5244, 0.9105], ["O", 0.1323, 0.1705, 0.8138], ["O", 0.7391, 0.8598, 0.7642], ["O", 0.0052, 0.5066, 0.9636], ["Be", 0.8504, 0.0313, 0.8792], ["O", 0.6625, 0.3439, 0.6595], ["O", 0.4991, 0.7311, 0.8615], ["Be", 0.8744, 0.6544, 0.7031], ["Be", 0.1805, 0.0879, 0.9394], ["Al", 0.1877, 0.3738, 0.7292], ["O", 0.3203, 0.9373, 0.8185], ["O", 0.9804, 0.7689, 0.9154], ["Be", 0.5276, 0.2324, 0.7744], ["Al", 0.6407, 0.8719, 0.9266], ["Be", 0.66, 0.1016, 0.6776], ["O", 0.7636, 0.4758, 0.8132], ["O", 0.4818, 0.1024, 0.7513], ["Be", 0.2585, 0.2236, 0.8389], ["O", 0.6363, 0.3392, 0.9628], ["Al", 0.6688, 0.6108, 0.9379], ["Al", 0.06, 0.6414, 0.8503], ["O", 0.8277, 0.1814, 0.9628], ["O", 0.2608, 0.0007, 0.9206], ["Be", 0.8643, 0.641, 0.8959], ["O", 0.9283, 0.1766, 0.8608], ["Be", 0.3408, 0.6924, 0.9251], ["O", 0.3233, 0.4018, 0.834], ["O", 0.471, 0.9982, 0.9627], ["Be", 0.9821, 0.8124, 0.9498], ["O", 0.6232, 0.3866, 0.7616], ["O", 0.6395, 0.3536, 0.8604], ["O", 0.3226, 0.8285, 0.7112], ["O", 0.1968, 0.1984, 0.915], ["O", 0.0646, 0.4961, 0.8697], ["Be", 0.2408, 0.5295, 0.6769], ["Be", 0.476, 0.1521, 0.7148], ["Be", 0.4711, 0.7781, 0.7858], ["O", 0.3805, 0.7085, 0.7579], ["Be", 0.4086, 0.5734, 0.7664], ["Be", 0.687, 0.7052, 0.7455], ["O", 0.0107, 0.0557, 0.6634], ["Be", 0.3147, 0.1756, 0.8962], ["Be", 0.6763, 0.6612, 0.6758], ["O", 0.5228, 0.2037, 0.8078], ["O", 0.7836, 0.2676, 0.8935], ["Be", 0.141, 0.5056, 0.902], ["Be", 0.7184, 0.9624, 0.785], ["Be", 0.8297, 0.8059, 0.7823], ["Al", 0.8466, 0.2096, 0.9245], ["O", 0.509, 0.986, 0.6612], ["O", 0.3446, 0.1657, 0.9631], ["O", 0.2572, 0.4088, 0.7665], ["O", 0.2006, 0.8435, 0.7627], ["O", 0.03, 0.3767, 0.7981], ["Be", 0.3727, 0.0385, 0.9466], ["O", 0.9704, 0.4898, 0.6605], ["Be", 0.3236, 0.697, 0.7264]]}, "structure_after_r2scan": {"lattice_angstrom": [[9.228, 5.328, 0.0], [-9.228, 5.328, 0.0], [0.0, 0.0, 43.892]], "sites_fractional": [["Si", 0.9952, 0.497, 0.6241], ["Si", 0.1726, 0.8356, 0.6258], ["Si", 0.0011, 0.0097, 0.6269], ["Si", 0.168, 0.3398, 0.6233], ["Si", 0.3348, 0.6695, 0.6227], ["Si", 0.335, 0.171, 0.6241], ["Si", 0.5071, 0.5019, 0.6241], ["Si", 0.6685, 0.826, 0.6261], ["Si", 0.5022, 0.9975, 0.6234], ["Si", 0.6664, 0.3342, 0.6218], ["Si", 0.8366, 0.6661, 0.6251], ["Si", 0.8321, 0.1639, 0.6249], ["C", 0.1651, 0.666, 0.6102], ["C", 0.336, 0.0025, 0.6106], ["C", 0.1684, 0.1709, 0.6105], ["C", 0.338, 0.503, 0.6105], ["C", 0.5033, 0.8323, 0.6098], ["C", 0.5001, 0.3338, 0.6088], ["C", 0.671, 0.6656, 0.6093], ["C", 0.8315, 0.998, 0.611], ["C", 0.6676, 0.1663, 0.6101], ["C", 0.8334, 0.5009, 0.6088], ["C", 0.0043, 0.8387, 0.6133], ["C", 0.9981, 0.3314, 0.6098], ["Si", 0.1658, 0.6665, 0.5672], ["Si", 0.3337, 0.0004, 0.5673], ["Si", 0.1666, 0.1672, 0.5673], ["Si", 0.3345, 0.5005, 0.567], ["Si", 0.501, 0.833, 0.567], ["Si", 0.4999, 0.3336, 0.5665], ["Si", 0.6675, 0.6663, 0.567], ["Si", 0.8328, 0.9991, 0.5677], ["Si", 0.667, 0.1662, 0.5669], ["Si", 0.8332, 0.5006, 0.5666], ["Si", 0.0007, 0.8345, 0.5683], ["Si", 0.999, 0.3323, 0.567], ["C", 0.1667, 0.5, 0.5528], ["C", 0.3333, 0.8333, 0.5528], ["C", 0.1667, 1.0, 0.5528], ["C", 0.3333, 0.3333, 0.5528], ["C", 0.5, 0.6667, 0.5528], ["C", 0.5, 0.1667, 0.5528], ["C", 0.6667, 0.5, 0.5528], ["C", 0.8333, 0.8333, 0.5528], ["C", 0.6667, 1.0, 0.5528], ["C", 0.8333, 0.3333, 0.5528], ["C", 0.0, 0.6667, 0.5528], ["C", 0.0, 0.1667, 0.5528], ["Si", 0.1667, 0.5, 0.5096], ["Si", 0.3333, 0.8333, 0.5096], ["Si", 0.1667, 1.0, 0.5096], ["Si", 0.3333, 0.3333, 0.5096], ["Si", 0.5, 0.6667, 0.5096], ["Si", 0.5, 0.1667, 0.5096], ["Si", 0.6667, 0.5, 0.5096], ["Si", 0.8333, 0.8333, 0.5096], ["Si", 0.6667, 1.0, 0.5096], ["Si", 0.8333, 0.3333, 0.5096], ["Si", 0.0, 0.6667, 0.5096], ["Si", 0.0, 0.1667, 0.5096], ["C", 0.1667, 0.6667, 0.4953], ["C", 0.3333, 0.0, 0.4953], ["C", 0.1667, 0.1667, 0.4953], ["C", 0.3333, 0.5, 0.4953], ["C", 0.5, 0.8333, 0.4953], ["C", 0.5, 0.3333, 0.4953], ["C", 0.6667, 0.6667, 0.4953], ["C", 0.8333, 0.0, 0.4953], ["C", 0.6667, 0.1667, 0.4953], ["C", 0.8333, 0.5, 0.4953], ["C", 0.0, 0.8333, 0.4953], ["C", 0.0, 0.3333, 0.4953], ["Si", 0.1667, 0.6667, 0.4522], ["Si", 0.3333, 0.0, 0.4522], ["Si", 0.1667, 0.1667, 0.4522], ["Si", 0.3333, 0.5, 0.4522], ["Si", 0.5, 0.8333, 0.4522], ["Si", 0.5, 0.3333, 0.4522], ["Si", 0.6667, 0.6667, 0.4522], ["Si", 0.8333, 0.0, 0.4522], ["Si", 0.6667, 0.1667, 0.4522], ["Si", 0.8333, 0.5, 0.4522], ["Si", 0.0, 0.8333, 0.4522], ["Si", 0.0, 0.3333, 0.4522], ["C", 1.0, 0.5, 0.438], ["C", 0.1667, 0.8333, 0.438], ["C", 0.0, 0.0, 0.438], ["C", 0.1667, 0.3333, 0.438], ["C", 0.3333, 0.6667, 0.438], ["C", 0.3333, 0.1667, 0.438], ["C", 0.5, 0.5, 0.438], ["C", 0.6667, 0.8333, 0.438], ["C", 0.5, 1.0, 0.438], ["C", 0.6667, 0.3333, 0.438], ["C", 0.8333, 0.6667, 0.438], ["C", 0.8333, 0.1667, 0.438], ["Si", 1.0, 0.5, 0.3949], ["Si", 0.1667, 0.8333, 0.3949], ["Si", 0.0, 0.0, 0.3949], ["Si", 0.1667, 0.3333, 0.3949], ["Si", 0.3333, 0.6667, 0.3949], ["Si", 0.3333, 0.1667, 0.3949], ["Si", 0.5, 0.5, 0.3949], ["Si", 0.6667, 0.8333, 0.3949], ["Si", 0.5, 1.0, 0.3949], ["Si", 0.6667, 0.3333, 0.3949], ["Si", 0.8333, 0.6667, 0.3949], ["Si", 0.8333, 0.1667, 0.3949], ["C", 0.1667, 0.6667, 0.3805], ["C", 0.3333, 0.0, 0.3805], ["C", 0.1667, 0.1667, 0.3805], ["C", 0.3333, 0.5, 0.3805], ["C", 0.5, 0.8333, 0.3805], ["C", 0.5, 0.3333, 0.3805], ["C", 0.6667, 0.6667, 0.3805], ["C", 0.8333, 0.0, 0.3805], ["C", 0.6667, 0.1667, 0.3805], ["C", 0.8333, 0.5, 0.3805], ["C", 0.0, 0.8333, 0.3805], ["C", 0.0, 0.3333, 0.3805], ["H", 0.1667, 0.6667, 0.3561], ["H", 0.3333, 0.0, 0.3561], ["H", 0.1667, 0.1667, 0.3561], ["H", 0.3333, 0.5, 0.3561], ["H", 0.5, 0.8333, 0.3561], ["H", 0.5, 0.3333, 0.3561], ["H", 0.6667, 0.6667, 0.3561], ["H", 0.8333, 0.0, 0.3561], ["H", 0.6667, 0.1667, 0.3561], ["H", 0.8333, 0.5, 0.3561], ["H", 0.0, 0.8333, 0.3561], ["H", 0.0, 0.3333, 0.3561], ["Si", 0.9977, 0.4963, 1.0], ["Si", 0.1589, 0.8244, 0.0019], ["Si", 0.0042, 0.9968, 0.9985], ["Si", 0.1687, 0.3345, 0.9992], ["Si", 0.3354, 0.6668, 0.0005], ["Si", 0.3334, 0.1648, 0.0016], ["Si", 0.4993, 0.5004, 0.0004], ["Si", 0.6655, 0.835, 0.0003], ["Si", 0.4953, 0.9983, 0.9993], ["Si", 0.6618, 0.3323, 0.9991], ["Si", 0.8287, 0.6659, 0.0015], ["Si", 0.8311, 0.1675, 0.999], ["C", 0.1669, 0.6633, 0.0149], ["C", 0.3276, 0.9955, 0.0146], ["C", 0.1661, 0.1658, 0.0132], ["C", 0.3337, 0.4998, 0.0145], ["C", 0.4992, 0.8347, 0.0143], ["C", 0.4972, 0.3332, 0.0147], ["C", 0.6635, 0.6661, 0.0148], ["C", 0.8367, 0.0008, 0.0126], ["C", 0.6634, 0.1657, 0.0136], ["C", 0.8305, 0.4984, 0.0136], ["C", 0.9964, 0.8306, 0.0152], ["C", 0.0001, 0.3313, 0.0137], ["Si", 0.167, 0.666, 0.0576], ["Si", 0.3323, 0.9989, 0.0576], ["Si", 0.166, 0.1664, 0.057], ["Si", 0.3334, 0.4999, 0.0575], ["Si", 0.4997, 0.8338, 0.0573], ["Si", 0.4995, 0.3335, 0.0576], ["Si", 0.6657, 0.6662, 0.0576], ["Si", 0.8345, 0.0004, 0.0566], ["Si", 0.666, 0.1664, 0.0568], ["Si", 0.8326, 0.4992, 0.057], ["Si", 0.9991, 0.833, 0.0578], ["Si", 0.0002, 0.3329, 0.0569], ["C", 0.1667, 0.5, 0.0716], ["C", 0.3333, 0.8333, 0.0716], ["C", 0.1667, 1.0, 0.0716], ["C", 0.3333, 0.3333, 0.0716], ["C", 0.5, 0.6667, 0.0716], ["C", 0.5, 0.1667, 0.0716], ["C", 0.6667, 0.5, 0.0716], ["C", 0.8333, 0.8333, 0.0716], ["C", 0.6667, 1.0, 0.0716], ["C", 0.8333, 0.3333, 0.0716], ["C", 0.0, 0.6667, 0.0716], ["C", 0.0, 0.1667, 0.0716], ["Si", 0.1667, 0.5, 0.1147], ["Si", 0.3333, 0.8333, 0.1147], ["Si", 0.1667, 1.0, 0.1147], ["Si", 0.3333, 0.3333, 0.1147], ["Si", 0.5, 0.6667, 0.1147], ["Si", 0.5, 0.1667, 0.1147], ["Si", 0.6667, 0.5, 0.1147], ["Si", 0.8333, 0.8333, 0.1147], ["Si", 0.6667, 1.0, 0.1147], ["Si", 0.8333, 0.3333, 0.1147], ["Si", 0.0, 0.6667, 0.1147], ["Si", 0.0, 0.1667, 0.1147], ["C", 0.1667, 0.6667, 0.1291], ["C", 0.3333, 0.0, 0.1291], ["C", 0.1667, 0.1667, 0.1291], ["C", 0.3333, 0.5, 0.1291], ["C", 0.5, 0.8333, 0.1291], ["C", 0.5, 0.3333, 0.1291], ["C", 0.6667, 0.6667, 0.1291], ["C", 0.8333, 0.0, 0.1291], ["C", 0.6667, 0.1667, 0.1291], ["C", 0.8333, 0.5, 0.1291], ["C", 0.0, 0.8333, 0.1291], ["C", 0.0, 0.3333, 0.1291], ["Si", 0.1667, 0.6667, 0.1721], ["Si", 0.3333, 0.0, 0.1721], ["Si", 0.1667, 0.1667, 0.1721], ["Si", 0.3333, 0.5, 0.1721], ["Si", 0.5, 0.8333, 0.1721], ["Si", 0.5, 0.3333, 0.1721], ["Si", 0.6667, 0.6667, 0.1721], ["Si", 0.8333, 0.0, 0.1721], ["Si", 0.6667, 0.1667, 0.1721], ["Si", 0.8333, 0.5, 0.1721], ["Si", 0.0, 0.8333, 0.1721], ["Si", 0.0, 0.3333, 0.1721], ["C", 1.0, 0.5, 0.1863], ["C", 0.1667, 0.8333, 0.1863], ["C", 0.0, 0.0, 0.1863], ["C", 0.1667, 0.3333, 0.1863], ["C", 0.3333, 0.6667, 0.1863], ["C", 0.3333, 0.1667, 0.1863], ["C", 0.5, 0.5, 0.1863], ["C", 0.6667, 0.8333, 0.1863], ["C", 0.5, 1.0, 0.1863], ["C", 0.6667, 0.3333, 0.1863], ["C", 0.8333, 0.6667, 0.1863], ["C", 0.8333, 0.1667, 0.1863], ["Si", 1.0, 0.5, 0.2295], ["Si", 0.1667, 0.8333, 0.2295], ["Si", 0.0, 0.0, 0.2295], ["Si", 0.1667, 0.3333, 0.2295], ["Si", 0.3333, 0.6667, 0.2295], ["Si", 0.3333, 0.1667, 0.2295], ["Si", 0.5, 0.5, 0.2295], ["Si", 0.6667, 0.8333, 0.2295], ["Si", 0.5, 1.0, 0.2295], ["Si", 0.6667, 0.3333, 0.2295], ["Si", 0.8333, 0.6667, 0.2295], ["Si", 0.8333, 0.1667, 0.2295], ["C", 0.1667, 0.6667, 0.2438], ["C", 0.3333, 0.0, 0.2438], ["C", 0.1667, 0.1667, 0.2438], ["C", 0.3333, 0.5, 0.2438], ["C", 0.5, 0.8333, 0.2438], ["C", 0.5, 0.3333, 0.2438], ["C", 0.6667, 0.6667, 0.2438], ["C", 0.8333, 0.0, 0.2438], ["C", 0.6667, 0.1667, 0.2438], ["C", 0.8333, 0.5, 0.2438], ["C", 0.0, 0.8333, 0.2438], ["C", 0.0, 0.3333, 0.2438], ["H", 0.1667, 0.6667, 0.2682], ["H", 0.3333, 0.0, 0.2682], ["H", 0.1667, 0.1667, 0.2682], ["H", 0.3333, 0.5, 0.2682], ["H", 0.5, 0.8333, 0.2682], ["H", 0.5, 0.3333, 0.2682], ["H", 0.6667, 0.6667, 0.2682], ["H", 0.8333, 0.0, 0.2682], ["H", 0.6667, 0.1667, 0.2682], ["H", 0.8333, 0.5, 0.2682], ["H", 0.0, 0.8333, 0.2682], ["H", 0.0, 0.3333, 0.2682], ["Be", 0.6491, 0.7327, 0.8755], ["O", 0.5312, 0.0074, 0.8617], ["O", 0.2011, 0.3516, 0.9623], ["O", 0.2666, 0.5371, 0.711], ["Be", 0.5111, 0.3398, 0.6718], ["Be", 0.0508, 0.5221, 0.7886], ["O", 0.3382, 0.6517, 0.9629], ["O", 0.733, 0.1986, 0.832], ["Al", 0.5158, 0.0287, 0.8205], ["O", 0.8251, 0.6853, 0.9637], ["Al", 0.9049, 0.3894, 0.7313], ["O", 0.476, 0.2646, 0.9109], ["Be", 0.979, 0.0358, 0.8108], ["O", 0.0311, 0.3235, 0.9127], ["O", 0.4627, 0.6311, 0.8008], ["O", 0.0365, 0.9807, 0.961], ["Be", 0.1791, 0.8616, 0.6972], ["O", 0.7962, 0.6539, 0.7681], ["O", 0.82, 0.4651, 0.7089], ["O", 0.8218, 0.158, 0.6633], ["Be", 0.4912, 0.8546, 0.8757], ["Be", 0.2113, 0.8094, 0.7963], ["Al", 0.1892, 0.3437, 0.8034], ["Be", 0.1697, 0.3162, 0.9243], ["Be", 0.89, 0.2359, 0.7843], ["O", 0.0024, 0.3041, 0.7163], ["Be", 0.6701, 0.1913, 0.8671], ["O", 0.2932, 0.0316, 0.7107], ["O", 0.4719, 0.8287, 0.9116], ["O", 0.5272, 0.56, 0.7467], ["O", 0.4997, 0.5085, 0.9612], ["O", 0.1807, 0.6702, 0.9183], ["O", 0.6489, 0.7142, 0.9115], ["O", 0.0169, 0.5423, 0.7551], ["O", 0.1807, 0.8117, 0.8658], ["Be", 0.2889, 0.1702, 0.6969], ["O", 0.6617, 0.6195, 0.8463], ["O", 0.1099, 0.6512, 0.8111], ["Be", 0.6184, 0.3679, 0.8939], ["O", 0.5297, 0.4979, 0.6617], ["Be", 0.6459, 0.1415, 0.7413], ["O", 0.6288, 0.1417, 0.7074], ["O", 0.9078, 0.8677, 0.8126], ["O", 0.7952, 0.2371, 0.7579], ["O", 0.1612, 0.3658, 0.6609], ["Be", 0.9537, 0.315, 0.8782], ["Al", 0.4756, 0.5784, 0.8368], ["O", 0.6601, 0.8315, 0.964], ["O", 0.8951, 0.6198, 0.8621], ["Be", 0.6674, 0.3069, 0.825], ["Be", 0.356, 0.8335, 0.6754], ["Be", 0.3225, 0.9403, 0.7391], ["O", 0.5728, 0.9285, 0.7963], ["O", 0.6679, 0.7945, 0.6622], ["O", 0.7903, 0.0213, 0.9116], ["O", 0.3539, 0.2012, 0.6611], ["O", 0.2091, 0.8435, 0.6625], ["Be", 0.3357, 0.5048, 0.9504], ["O", 0.2926, 0.5113, 0.9157], ["Be", 0.7363, 0.5036, 0.7821], ["Be", 0.7419, 0.5139, 0.8456], ["O", 0.283, 0.1119, 0.8606], ["Be", 0.0694, 0.7077, 0.7443], ["O", 0.7204, 0.6418, 0.7111], ["O", 0.1825, 0.2233, 0.708], ["O", 0.8623, 0.087, 0.8005], ["Be", 0.1093, 0.6467, 0.9503], ["O", 0.0315, 0.75, 0.7132], ["Be", 0.8181, 0.4362, 0.6744], ["Al", 0.5991, 0.4602, 0.7293], ["Al", 0.0277, 0.2037, 0.6836], ["O", 0.8255, 0.6511, 0.6626], ["Al", 0.1594, 0.819, 0.9046], ["O", 0.1264, 0.7931, 0.9645], ["O", 0.3293, 0.6747, 0.6605], ["O", 0.4861, 0.3019, 0.7076], ["Be", 0.8121, 0.7835, 0.8404], ["Be", 0.8439, 0.152, 0.8328], ["O", 0.7981, 0.8735, 0.8653], ["Be", 0.496, 0.2811, 0.9453], ["Be", 0.2684, 0.9628, 0.8484], ["O", 0.7199, 0.5156, 0.9103], ["O", 0.1343, 0.1608, 0.8138], ["O", 0.7417, 0.8495, 0.7643], ["O", 0.0062, 0.5038, 0.9633], ["Be", 0.8543, 0.0221, 0.8795], ["O", 0.661, 0.3385, 0.6595], ["O", 0.5016, 0.7225, 0.8615], ["Be", 0.8731, 0.6482, 0.701], ["Be", 0.1803, 0.0839, 0.9397], ["Al", 0.1896, 0.367, 0.7291], ["O", 0.3199, 0.9284, 0.8179], ["O", 0.9799, 0.7625, 0.9151], ["Be", 0.5286, 0.2231, 0.7744], ["Al", 0.641, 0.8646, 0.9268], ["Be", 0.6599, 0.0941, 0.6774], ["O", 0.7658, 0.4654, 0.8132], ["O", 0.4818, 0.0935, 0.7511], ["Be", 0.2586, 0.2139, 0.8392], ["O", 0.6369, 0.3376, 0.9628], ["Al", 0.6684, 0.602, 0.9379], ["Al", 0.0607, 0.631, 0.8502], ["O", 0.826, 0.1762, 0.9628], ["O", 0.2609, 0.9936, 0.92], ["Be", 0.8644, 0.6318, 0.8961], ["O", 0.9318, 0.1667, 0.8608], ["Be", 0.3406, 0.6861, 0.9252], ["O", 0.3241, 0.3914, 0.8344], ["O", 0.4707, 0.9932, 0.9626], ["Be", 0.9822, 0.8075, 0.9496], ["O", 0.6255, 0.3767, 0.7615], ["O", 0.6409, 0.3426, 0.8605], ["O", 0.3261, 0.8217, 0.7114], ["O", 0.1986, 0.1923, 0.9148], ["O", 0.0672, 0.4867, 0.8695], ["Be", 0.2468, 0.5247, 0.6768], ["Be", 0.477, 0.1455, 0.7148], ["Be", 0.4719, 0.7673, 0.7862], ["O", 0.3835, 0.7, 0.758], ["Be", 0.4103, 0.5632, 0.7666], ["Be", 0.6881, 0.6953, 0.7457], ["O", 0.0094, 0.0518, 0.6629], ["Be", 0.3145, 0.1623, 0.8964], ["Be", 0.6787, 0.6613, 0.6755], ["O", 0.5268, 0.1936, 0.8076], ["O", 0.7861, 0.2585, 0.8933], ["Be", 0.1417, 0.4977, 0.9021], ["Be", 0.7207, 0.9516, 0.7853], ["Be", 0.8319, 0.7947, 0.7824], ["Al", 0.8477, 0.2014, 0.9245], ["O", 0.5088, 0.982, 0.6611], ["O", 0.3436, 0.1583, 0.9629], ["O", 0.2587, 0.3991, 0.7665], ["O", 0.1983, 0.834, 0.7623], ["O", 0.0314, 0.367, 0.7979], ["Be", 0.3663, 0.0264, 0.947], ["O", 0.9673, 0.4818, 0.6604], ["Be", 0.3281, 0.6903, 0.7264]]}, "definitions": "The barrier for holes is the channel's valence edge less the insulator's, and that for electrons is the insulator's conduction edge less the channel's. By our own rule, the glass's valence edge passes over one filled level for every 20 anions, which in oxides usually puts it 0.2 to 0.7 eV under the highest, and with nitrogen can put it further. Its conduction edge passes over up to as many empty levels that are spread over fewer than ten atoms.", "run_times": ["r²SCAN and HSE06 on the channel's crystal (8 atoms): 8 s on 16 vCPUs (Intel Xeon).", "melt, quench and vibrations of the glass with PET-MAD, 6 runs (147 atoms): 2,526 to 6,368 s each on 4 vCPUs (AMD EPYC).", "r²SCAN relaxation of the glass in the DFT code, 6 runs (147 atoms): 114 to 233 s each on 16 vCPUs (AMD EPYC).", "levels of the glass in the DFT code, once with HSE06 and twice with dielectric-dependent PBE0, 6 runs (147 atoms): 139 to 283 s each on 16 vCPUs (AMD EPYC, Intel Xeon).", "melt and quench of the insulator on the channel with PET-MAD, 10 runs (306 atoms): 818 to 2,389 s each on 16 vCPUs (AMD EPYC, Intel Xeon).", "r²SCAN relaxation of the stack in the DFT code, 10 runs (402 atoms): 170 to 422 s each on 16 vCPUs (AMD EPYC, Intel Xeon)."]}